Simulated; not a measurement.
{"formula": "Ba3In2WO9", "space_group": "P-3m1", "property": "effective masses", "method": {"name": "r²SCAN without spin–orbit coupling or phonons, as the bare bands' conductivity masses, averaged over each edge's carriers at 300 K", "program": "The DFT code and BoltzTraP2 26.3.1", "known_error": "In our tests against HSE06 with spin–orbit coupling, r²SCAN's mean masses were 8% off for the electrons of 12 semiconductors and 13% off for the holes of nine, which were mostly too light."}, "notes": ["A carrier's mass is the harmonic mean over directions.", "The distance to the next band is the least at one k-point, among the states within 0.1 eV of the edge.", "Spin–orbit coupling on its heavy atoms can change the masses markedly.", "Values are capped at 50 mₑ. A heavier mass is only rough, and the interpolation's noise can make it far too light.", "The remaining notes are on the crystal's structure and ground state.", "The gap in r²SCAN is typically 20 to 30% too narrow, by our tests."], "caution": "Some of these results are doubtful; see the notes after them.", "values": {"electron_mass_mₑ": 2.4, "electron_masses_by_direction_mₑ": {"in the ab plane": 1.6, "along c": "over 50"}, "electron_density_of_states_mass_mₑ": 9.3, "effective_density_of_conduction_states_at_300_K_per_cm3": 7.1e+20, "conduction_bottom_at": "L", "distance_to_the_next_conduction_band_eV": 0.09, "hole_mass_mₑ": 3.0, "hole_masses_by_direction_mₑ": {"in the ab plane": 2.0, "along c": "over 50"}, "hole_density_of_states_mass_mₑ": 6.8, "effective_density_of_valence_states_at_300_K_per_cm3": 4.5e+20, "valence_top_at": "Γ", "distance_to_the_next_valence_band_eV": 0.0}, "structure": {"cell": {"a": 5.891, "c": 7.215}, "sites": [["Ba", "1a", 0, 0, 0], ["Ba", "2d", "1/3", "2/3", 0.3129], ["In", "2d", "1/3", "2/3", 0.8325], ["W", "1b", 0, 0, 0.5], ["O", "3e", 0.5, 0, 0], ["O", "6i", 0.1552, 0.8448, 0.6522]], "relaxed_in": "r²SCAN", "starting_structure": "a calculated one from the Materials Project"}, "ground_state": {"method": "r²SCAN", "program": "dft", "energy_above_hull_meV_per_atom": 8, "magnetic_order": "none"}, "notes_on_the_results": {"notes": ["Electrons, whose edge lies at L: 1.60 mₑ in the ab plane and 110 along c, with a harmonic mean of 2.38. Their density-of-states mass, with all bands and valleys, is 9.28 mₑ. At the edge's own wavevector, the next band lies 0.45 eV higher. Among the states within 0.1 eV of the edge, that vertical distance falls to about 0.09 eV.", "Holes, whose edge lies at Γ: 2.02 mₑ in the ab plane and 70 along c, with a harmonic mean of 2.99. Their density-of-states mass, with all bands and valleys, is 6.84 mₑ. Two bands meet at the edge, to within 5 meV.", "With spin–orbit coupling the conduction bottom is at Γ, so the electrons' masses may differ from these.", "The remaining notes are on the crystal's structure and ground state.", "The crystal lies 8 meV per atom above another structure of this formula, one from the Materials Project in space group Immm."]}, "run_times": {"this_property": ["r²SCAN single point with band energies, 2 runs (15 atoms, 4×4×4 k-mesh): 8 s (bands at 1 k-point) and 17 s (bands at 38 k-points) on 4 vCPUs (AMD EPYC).", "r²SCAN single point with band energies, 5 runs (15 atoms, 4×4×4 k-mesh): from 10 s (bands at 229 k-points) to 15 s (bands at 320 k-points) on 16 vCPUs (AMD EPYC), summing to 61 s.", "BoltzTraP2, band interpolation and Boltzmann transport (15 atoms, 6 bands, 602 irreducible k-points): 22 s on 4 vCPUs (AMD EPYC).", "Together these used 19 vCPU-minutes."]}}